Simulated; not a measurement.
{"formula": "Pu2ClF4", "space_group": "R-3m", "property": "electric field gradients and quadrupole couplings", "method": {"name": "r²SCAN+U (U = 1 eV on Pu)", "program": "dft", "known_error": "In our tests on 74 crystals, none a known magnet or with a U, 83 quadrupole couplings lay typically 10% from the measured ones, but small ones can be far off, and in four salts with nearly degenerate d orbitals Fe's Mössbauer splittings were mostly 1.6 to 3 times too large."}, "notes": ["The gradients are for atoms at rest. Vzz is the tensor's principal value of largest size. A coupling is the size of eQVzz/h, for the isotope's tabulated quadrupole moment Q (Stone, IAEA, INDC(NDS)-0833, 2021). A site's number counts its element's sites in the structure's order.", "Spin–orbit coupling is left out, which can move the gradients at and beside Pu. In our tests it moved some heavy elements' by next to nothing, and Bi's in Bi₂Se₃ by over half.", "The gradients are those of the magnetic state, whose order, uneven filling of the orbitals or slight distortion can give a site a gradient or an asymmetry that the structure's symmetry forbids. Where it makes a site's atoms differ, the largest is given. An NQR line leaves out the hyperfine field of that order, which would split it.", "The remaining notes are on the crystal's structure and ground state.", "The ground state's moments on plutonium are the spins alone, without the orbital moments that spin–orbit coupling brings. The real moments on plutonium, and their order, may be quite different, and in many such metals they vanish.", "r²SCAN+U can choose the wrong magnetic order, or give one to a crystal that really has none."], "caution": "Some of these results are doubtful; see the notes after them.", "structure": {"cell": {"a": 4.163, "c": 23.161}, "sites": [["Pu", "6c", 0, 0, 0.2405], ["Cl", "3a", 0, 0, 0], ["F", "6c", 0, 0, 0.1364], ["F", "6c", 0, 0, 0.4206]], "relaxed_in": "r²SCAN+U (U = 1 eV on Pu)", "starting_structure": "a calculated one from the Alexandria database"}, "values": {"sites": {"Pu": {"Vzz_1e21_V_per_m2": null}, "Cl": {"Vzz_1e21_V_per_m2": 0.65, "asymmetry": 0.23, "Vzz_axis": "at 57° to its shortest bond (to F)", "isotope": "35Cl", "quadrupole_coupling_size_MHz": 1.28, "highest_NQR_line_MHz": 0.646}, "F1": {"Vzz_1e21_V_per_m2": 1.1, "asymmetry": 0.7}, "F2": {"Vzz_1e21_V_per_m2": -2.79, "asymmetry": 0.03}}}, "ground_state": {"method": "r²SCAN+U", "program": "dft", "energy_above_hull_meV_per_atom": 0, "magnetic_order": "ferromagnetic", "kind_of_order_is_decided_in_this_method": false}, "notes_on_the_results": {"notes": ["In 10²¹ V/m², Vzz comes out as +17.4 (asymmetry 0.23) at Pu. That isn't given as a value, since the f shell may be partly filled, and this calculation can't be relied on for which of its orbitals are filled.", "By Löwdin's projections, Cl's p orbital along the axis of Vzz holds 1.80 electrons, and the two across it 1.80 each on average. These counts move charge from anions to cations, so they compare only between sites with like neighbours, and to about 0.03 electron. In our tests an imbalance of under 0.2 electron followed the gradient poorly.", "At F1 and F2, a coarser mesh of k-points may change the gradient by up to a quarter, or by 0.04 × 10²¹ V/m² where it is small.", "The remaining notes are on the crystal's structure and ground state.", "The lowest calculated mixture of competing phases rests on the fitted energy of Pu, with which that metal's compounds can be off by 1 eV for each of its atoms. Alloys and other metal-rich compounds of Pu are left out in r²SCAN+U, and one of them might lower the mixture.", "The magnetic order is undecided, since the lowest states are too close to rank with confidence.", "In its magnetic order, a distortion strains the crystal by up to 0.9% and shifts atoms by up to 0.05 Å, which is averaged out in the structure that is given.", "The electrons with a U may settle in several states, and this is the lowest that a search found in this cell.", "The crystal comes out as a metal with its U, which suits insulators: a U favours moments, and an order of charges or orbitals that would open a gap can be missed."]}, "run_times": {"this_property": ["r²SCAN+U single point with electric field gradients, 2 runs (7 atoms, spin-polarised): 94 s (1,575 k-points) and 4.2 min (3,600 k-points) on 16 vCPUs (AMD EPYC).", "r²SCAN+U single point (7 atoms, 768 k-points, spin-polarised): 52 s on 16 vCPUs (AMD EPYC).", "Together these used 1.8 vCPU-hours."]}}